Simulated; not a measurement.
{"formula": "Cu3MgO4", "space_group": "Pmm2", "property": "orbital make-up of the electronic states", "method": {"name": "r²SCAN+U (U = 3 eV on Cu), with Löwdin's projections of the states", "program": "our DFT code", "known_error": "In our tests on eleven compounds of Cr to Ni, VASP's U, which acts on other orbitals than our DFT code's, gave the d states 1 to 9 points more of the valence edge, in one made the lowest empty state another band's, and moved the d states' centre up by up to 0.4 eV and the anion's p down by up to 0.6 in the five where those were compared, while another choice of orbitals often changes a share by 10 to 60% of itself."}, "notes": ["Our DFT code projects the states on free atoms' orbitals, made orthogonal by Löwdin's method, and our own script averages over energy, so counts and shares are approximate.", "A shell's centre is the mean energy of the middle 80% of its filled states, over all its element's atoms, and its marks are the means around their 10% and 90% points. Its count includes its share of the bonds, so a formally empty shell has one too.", "What a shell has below the lowest energy that is counted, as in the 2s bands of N, O and F, is left out, so its count can be short.", "Energies are from the valence-band top, and states are counted down to −12 eV. A shell may have gaps between its marks, so its centre is a mean and needn't be a level. Weight in a distant band can pull a mark far out, and the centre too.", "The U lowers the filled states of the shell that it acts on and raises the empty ones, so these figures depend on its size.", "The shares of the highest filled and the lowest empty state are means over any states that are degenerate with them. Those within 0.3 eV can differ, since a flatter band nearby can outweigh that state.", "The rest of the states lies in shells that aren't named, such as most elements' outer s, or in no orbital, as between the atoms. Most metals' empty p shells aren't projected on, so their neighbours' counts and shares take in part of that weight.", "The remaining notes are on the crystal's structure and ground state.", "In our tests on ten oxides and oxychlorides of divalent Cu, the gap in r²SCAN with a U missed measured ones by 0.4 eV on average, and was from 1.0 too narrow to 0.4 too wide.", "r²SCAN+U can choose the wrong magnetic order, or give one to a crystal that really has none."], "caution": "The crystal's structure or ground state is in some doubt; see the notes after the results.", "values": {"filled_shells": {"Cu 3d": {"electrons_per_atom": 9.2, "centre_eV": -3.8, "lower_mark_eV": -6.0, "upper_mark_eV": -1.8}, "O 2p": {"electrons_per_atom": 5.3, "centre_eV": -3.41, "lower_mark_eV": -6.2, "upper_mark_eV": -1.1}}, "shares_within_0.3_eV_of_the_valence_band_top_percent": {"O 2p": 65, "Cu 3d": 32, "the rest": 3}, "shares_within_0.3_eV_of_the_conduction_band_bottom_percent": {"Cu 3d": 70, "O 2p": 24, "the rest": 6}, "shares_of_the_highest_filled_state_percent": {"O 2p": 67, "Cu 3d": 31, "the rest": 2}, "shares_of_the_lowest_empty_state_percent": {"Cu 3d": 72, "O 2p": 18, "the rest": 9}}, "structure": {"cell": {"a": 3.974, "b": 18.773, "c": 3.195}, "sites": [["Cu", "1a", 0, 0, 0], ["Cu", "2g", 0, 0.1686, 0.1819], ["Cu", "2g", 0, 0.332, 0.1832], ["Cu", "2h", 0.5, 0.083, 0.5468], ["Cu", "2h", 0.5, 0.4183, 0.5289], ["Mg", "1b", 0, 0.5, 0.9847], ["Mg", "2h", 0.5, 0.2504, 0.7274], ["O", "1c", 0.5, 0, 0.9134], ["O", "1d", 0.5, 0.5, 0.8948], ["O", "2g", 0, 0.0797, 0.4929], ["O", "2g", 0, 0.2504, 0.8167], ["O", "2g", 0, 0.4232, 0.4732], ["O", "2h", 0.5, 0.173, 0.2422], ["O", "2h", 0.5, 0.327, 0.2389]], "relaxed_in": "r²SCAN+U (U = 3 eV on Cu)", "starting_structure": "a calculated one from the Alexandria database"}, "ground_state": {"method": "r²SCAN+U", "program": "our DFT code", "energy_above_hull_meV_per_atom": 39, "magnetic_order": "antiferromagnetic"}, "notes_on_the_results": {"notes": ["The remaining notes are on the crystal's structure and ground state.", "The electrons with a U may settle in several states, and this is the lowest that a search found in this cell."]}, "run_times": {"this_property": ["Our DFT code, r²SCAN+U single point with density of states (48 atoms, 75 k-points, 363-point k-mesh for the density of states, spin-polarised): 6.9 min on 16 vCPUs (AMD EPYC)."]}}